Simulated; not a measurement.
{"formula": "C15H14O3", "space_group": "Pc", "property": "refractive index and optical absorption", "method": {"name": "r²SCAN+rVV10 by independent particles, moved to HSE06's gap, without excitons, local fields, phonons or spin–orbit coupling", "program": "dft", "known_error": "In our tests on three crystals of molecules or rare-gas atoms the refractive index was 6 to 9% too high, partly because their relaxed cells are denser than the measured ones."}, "notes": ["Local fields, which are strong in a molecule or a molecular ion, would lower the index most along its bonds, and can halve the birefringence, though they hardly changed a carbonate's.", "The onsets rest on HSE06's gap, which is too narrow in such crystals, and leave out excitons, which lower a real edge and so take back much of that error, or reverse it. In our two tests, that gap lay 0.3 and 0.4 eV above the measured edge of absorption.", "Coordinates of k are in the reciprocal axes of the conventional cell.", "The remaining notes are on the crystal's structure and ground state.", "In a crystal of molecules, the gap in r²SCAN+rVV10 was typically 35 to 45% narrower than by G₀W₀ in our tests."], "values": {"refractive_index_at_long_wavelengths": 1.94, "electronic_permittivity": 3.77, "refractive_index_at_589_nm": 2.11, "refractive_index_at_589_nm_by_polarisation": {"along b": 1.61, "at 16° from c": 2.03, "at 23° from a": 2.58}, "birefringence_at_long_wavelengths": 0.698, "birefringence_at_589_nm": 0.964, "abbe_number": 5.3, "onset_of_direct_absorption_at_1_per_μm_eV": 3.05, "onset_above_band_gap_eV": 0.02, "onset_of_direct_absorption_at_10_per_μm_eV": 3.06, "direct_absorption_at_589_nm_per_μm": 0, "efficiency_of_an_ideal_solar_cell_0.5_μm_thick_by_direct_absorption_percent": 4.0}, "structure": {"cell": {"a": 13.013, "b": 6.676, "c": 6.493, "beta": 96.75}, "sites": [["C", "2a", 0, 0.168, 0], ["C", "2a", 0.0524, 0.3105, 0.6905], ["C", "2a", 0.08, 0.2371, 0.8914], ["C", "2a", 0.1891, 0.2373, 0.9855], ["C", "2a", 0.2095, 0.287, 0.1984], ["C", "2a", 0.2658, 0.1975, 0.8607], ["C", "2a", 0.3009, 0.3096, 0.3231], ["C", "2a", 0.3739, 0.2036, 0.9019], ["C", "2a", 0.4076, 0.2856, 0.2902], ["C", "2a", 0.4376, 0.2424, 0.0829], ["C", "2a", 0.5875, 0.2056, 0.9055], ["C", "2a", 0.7399, 0.3145, 0.4332], ["C", "2a", 0.8726, 0.2416, 0.7085], ["C", "2a", 0.8984, 0.1678, 0.9096], ["C", "2a", 0.9505, 0.3158, 0.5989], ["H", "2a", 0.0175, 0.1077, 0.1553], ["H", "2a", 0.1121, 0.3692, 0.6041], ["H", "2a", 0.141, 0.3166, 0.2743], ["H", "2a", 0.2384, 0.1541, 0.7026], ["H", "2a", 0.295, 0.3557, 0.4817], ["H", "2a", 0.4134, 0.1743, 0.7668], ["H", "2a", 0.5637, 0.3193, 0.789], ["H", "2a", 0.5687, 0.0559, 0.8441], ["H", "2a", 0.6559, 0.304, 0.4094], ["H", "2a", 0.67, 0.216, 0.9536], ["H", "2a", 0.7642, 0.4709, 0.4258], ["H", "2a", 0.7737, 0.2283, 0.3143], ["H", "2a", 0.8374, 0.1082, 0.9921], ["H", "2a", 0.9331, 0.3761, 0.4439], ["O", "2a", 0.4765, 0.3039, 0.4389], ["O", "2a", 0.5402, 0.2397, 0.0907], ["O", "2a", 0.7711, 0.2326, 0.6342]], "relaxed_in": "r²SCAN+rVV10", "starting_structure": "a measured one from the Crystallography Open Database"}, "ground_state": {"method": "r²SCAN+rVV10", "program": "dft", "energy_above_hull_meV_per_atom": 237, "magnetic_order": "none"}, "notes_on_the_results": {"notes": ["Every transition is moved up by 0.62 eV, which makes the least direct gap 3.05 eV, as in HSE06. That is also its band gap, to within 0.02 eV.", "The transition across r²SCAN+rVV10's least direct gap, at the zone-boundary point k = (0.5, 0, 0), is weak: its Kane energy 2|p|²/m is 0.88 eV, as a mean over polarisations. That is summed over the 2 transitions within about 0.03 eV of the lowest. The first transition at that point whose mean Kane energy is 1 eV or more lies 0.10 eV higher. But absorption is strong just above that gap, so the transition across the least direct gap doesn't describe the edge.", "The polarisations' onsets lie close together: their spread, from where one reaches 1 per μm to where all do, is 0.05 eV.", "Up to 10 eV, the mean ε₂, smoothed by 0.1 eV, has 5 peaks, of which the lowest in energy and the most prominent are 7.6 at 3.2 eV, 2.0 at 4.1 eV, 3.0 at 5.1 eV and 3.3 at 6.0 eV.", "Sunlight (AM1.5G) offers 1.7 mA/cm² above the band gap of 3.03 eV, of which a film 500 nm thick on a mirror, with no reflection at its front, absorbs 1.6. With only the radiative loss of a perfect absorber with that gap, a film's efficiency would be 4.0%.", "The remaining notes are on the crystal's structure and ground state.", "Its volume ends 7% smaller than in the measured structure from which it began. The calculation leaves out thermal and zero-point expansion."]}, "run_times": {"this_property": ["HSE06 single point with band energies (64 atoms, 18 k-points, bands at 6 k-points): 66 s on 32 vCPUs (Intel Xeon).", "r²SCAN+rVV10 single point with independent-particle optics (64 atoms, 36 k-points, 18-point k-mesh for the optics, 236 bands, k·p interpolation between the k-points): 55 s on 16 vCPUs (Intel Xeon).", "r²SCAN+rVV10 single point with independent-particle optics (64 atoms, 36 k-points, 1 k-point for the optics, 81 empty bands): 51 s on 16 vCPUs (Intel Xeon).", "Together these used 63 vCPU-minutes."]}}